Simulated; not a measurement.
{"formula": "Ca2Hf7O16", "space_group": "R-3", "property": "electronic permittivity and Born charges", "method": {"name": "HSE06 perturbation theory, with the ions held, on the structure from r²SCAN", "program": "dft", "known_error": "In our tests of HSE06 on 19 crystals without moments, the electronic permittivity was typically 2% from the measured one, and at worst 35% too low."}, "notes": ["The indices and the reflectance, at normal incidence, hold well below the gap and above the vibrations, and the polarisability is by Clausius and Mossotti's relation. A single permittivity is a mean over directions, and the single index and the reflectance follow from the mean electronic permittivity. The principal indices are listed lowest first, and the birefringence is their spread.", "Tensors have x along a and y in the plane of a and b, and a Born tensor is that of the atom at its site's listed position, with a row for each direction of the field. An element's sites are numbered in the structure's order.", "The structure's stability wasn't tested in HSE06.", "The values leave out spin–orbit coupling.", "The remaining notes are on the crystal's structure and ground state.", "The gap in r²SCAN is typically 20 to 30% too narrow, by our tests."], "structure": {"cell": {"a": 6.327, "c": 26.355}, "sites": [["Ca", "6c", 0, 0, 0.3333], ["Hf", "3a", 0, 0, 0], ["Hf", "18f", 0.0016, 0.3725, 0.8859], ["O", "6c", 0, 0, 0.238], ["O", "6c", 0, 0, 0.4263], ["O", "18f", 0.0077, 0.2882, 0.9596], ["O", "18f", 0.0135, 0.2877, 0.1361]], "relaxed_in": "r²SCAN", "starting_structure": "a calculated one from the Materials Project"}, "values": {"electronic_permittivity": 3.98, "refractive_index": 2.0, "principal_refractive_indices": [1.99, 1.99, 2.007], "birefringence": 0.017, "reflectance_below_the_gap": 0.11, "electronic_polarisability_Å3_per_formula_unit": 36.3, "electronic_permittivity_tensor": [[3.96, 0, 0], [0, 3.96, 0], [0, 0, 4.03]], "born_charges_e": [{"site": "Ca", "mean": 2.47, "tensor": [[2.31, 0, 0], [0, 2.31, 0], [0, 0, 2.8]]}, {"site": "Hf1", "mean": 5.54, "tensor": [[5.53, -0.03, 0], [0.03, 5.53, 0], [0, 0, 5.55]]}, {"site": "Hf2", "mean": 4.96, "tensor": [[5.2, 0.63, 0.2], [0.62, 4.72, -0.25], [0.1, -0.22, 4.95]]}, {"site": "O1", "mean": -2.6, "tensor": [[-3.1, 0.15, 0], [-0.15, -3.1, 0], [0, 0, -1.61]]}, {"site": "O2", "mean": -2.46, "tensor": [[-2.86, -0.15, 0], [0.15, -2.86, 0], [0, 0, -1.66]]}, {"site": "O3", "mean": -2.56, "tensor": [[-1.85, 0.38, -0.51], [0.37, -2.36, 0.85], [-0.56, 0.91, -3.47]]}, {"site": "O4", "mean": -2.45, "tensor": [[-2.83, -0.29, 0.1], [-0.29, -2.29, 0.01], [-0.04, 0.04, -2.24]]}]}, "ground_state": {"method": "r²SCAN", "program": "dft", "energy_above_hull_meV_per_atom": 3, "magnetic_order": "none"}, "run_times": {"this_property": ["HSE06 single point (25 atoms, 16 k-points): 33 s on 16 vCPUs (AMD EPYC).", "HSE06 DFPT permittivity and Born charges with their ground state (25 atoms, 16 k-points): 9.4 min on 16 vCPUs (Intel Xeon).", "Together these used 2.7 vCPU-hours."]}}